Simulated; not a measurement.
{"formula": "BaSrGa2Si2", "space_group": "P-3m1", "property": "optical response and colour of a metal", "method": {"name": "r²SCAN", "program": "dft", "known_error": "In our tests on 21 metals, its reflectance near 633 nm missed the measured one by 4 percentage points in the median, but by 19 to 28 in copper, TiN and AuAl₂, and in an earlier test by 38 in VN."}, "notes": ["The spectrum is that of independent particles, without local fields or spin–orbit coupling. The free electrons' damping isn't calculated, but taken as 0.1 eV. The transitions between bands are smeared by 0.1 eV, and their lifetimes, which would smooth peaks and dips, are left out.", "A reflectance is a flat surface's at normal incidence, and the colour is that of its mirror reflection in daylight. They and ε are means over polarisations. The film is free-standing and has that mean ε, and the sunlight is AM1.5G. The sphere is far smaller than the wavelength, and a value for a range is a mean over photon energy. The dip is the lowest clear local minimum from 390 to 750 nm, and its place is only rough.", "The lowest plasmon is taken as the first energy at which ε₁ rises through zero with an ε₂ under 2, or under 5 if that zero is sharp. The strongest peak of energy loss can lie far higher. Over 8 eV ε₁ often grazes zero, so the plasmon can be many eV wide, and another zero could have counted. Its energy hasn't been tested against measurement."], "values": {"unscreened_plasma_energy_of_free_electrons_eV": 3.61, "least_unscreened_plasma_energy_over_polarisations_eV": 2.52, "polarisation_of_plasmon_and_onset": "across c", "lowest_plasmon_eV": 12.02, "interband_onset_eV": null, "reflectance_percent": {"450 nm": 41, "550 nm": 40, "633 nm": 34, "650 nm": 33}, "permittivity_at_633_nm": {"ε1": 11, "ε2": 8.7}, "dip_in_reflectance": {"wavelength_nm": 670, "reflectance_percent": 33}, "interband_ε2": {"0.5 eV": 7.1, "0.75 eV": 10, "1 eV": 11, "1.25 eV": 7.5, "1.5 eV": 5.7, "2 eV": 9.2, "3 eV": 11, "5 eV": 6.9}, "colour_CIELAB": {"L*": 69, "a*": -5, "b*": -2, "C*": 5}, "sunlight_absorbed_by_an_opaque_piece_percent": 59, "daylight_through_a_10_nm_film_percent": 32, "width_of_hyperbolic_range_eV": 0.04, "absorption_of_a_small_sphere_in_water_um2_per_um3": {"400 to 700 nm": 12, "700 to 1350 nm": 9.5}, "mean_interband_ε2_from_800_to_2500_nm": 8.3}, "structure": {"cell": {"a": 4.197, "c": 9.944}, "sites": [["Ba", "1a", 0, 0, 0], ["Sr", "1b", 0, 0, 0.5], ["Ga", "2d", "1/3", "2/3", 0.2546], ["Si", "2d", "1/3", "2/3", 0.7343]], "relaxed_in": "r²SCAN", "starting_structure": "a calculated one from the Alexandria database"}, "ground_state": {"method": "r²SCAN", "program": "dft", "energy_above_hull_meV_per_atom": 2, "magnetic_order": "none"}, "notes_on_the_results": {"notes": ["The free electrons' plasma energy is 3.61 eV (4.0 across c and 2.5 along c). The plasmon is given for light polarised across c, where the crystal conducts best. That polarisation's ε₁ first rises through zero at 1.13 eV, but with an ε₂ of 5.6 that is too damped to count as a plasmon. The lowest zero that is sharp, or has little loss, is the plasmon at 12.02 eV.", "Up to 8 eV, the mean ε₂ of the transitions between bands has local peaks of 13 at 0.9 eV, 16 at 2.6 eV and 15 at 3.5 eV. For light polarised across c, the ε₂ of the transitions between bands is already over 1 at 0.3 eV, the lowest energy that is looked at, so no onset is given. A clear window, in which it stays under 1 just above the plasmon, is looked for only where the plasmon lies under 5 eV.", "At 633 nm, by axis, ε is 14 + 11i across c and 4.6 + 3.7i along c. Depending on the polarisation, it reflects 41% across c and 20% along c, a contrast of 21 points.", "Between 0.5 and 5 eV, a small sphere of it in water absorbs with its most prominent peak at 1.09 eV, where its cross-section for each volume is 13 μm² per μm³ and ε is −1.6 + 6.2i for the polarisation that absorbs most. By 5 eV that cross-section has risen further, to 74. The sphere's plasmon needs ε₁ near −3.5 and a small ε₂.", "From 3.51 eV to 5.54 eV, ε₁ is negative for one polarisation and positive for another, and that is the widest of several such stretches. But to count as hyperbolic it has to be larger in size than ε₂ in both, and no such range is 0.05 eV wide. Within that stretch it comes nearest at 4.43 eV, where ε is −6.5 + 9.6i across c and 6.7 + 10i along c."]}, "run_times": {"this_property": ["r²SCAN single point with independent-particle optics (6 atoms, 540 k-points, 53 empty bands, k·p interpolation between the k-points): 9.5 min on 4 vCPUs (AMD EPYC)."]}}